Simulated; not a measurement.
{"property": "hyperfine couplings of a paramagnetic defect, as ESR and ENDOR would see them", "host": "monoclinic ZrO₂", "formula": "ZrO2", "defect": "Al on a site of Zr next to Cl on a site of O", "symbol": "Al_Zr–Cl_O", "charge": 1, "spin_S": "1/2", "lies_on": "site 2 of O's 2 kinds (3 Zr at a mean 2.09 Å in the crystal)", "method": "Every coupling is calculated by DFT, and not measured, in the plane-wave PAW program VASP 6.6.1 (a patched build), with the tensors as in Szász, Hornos, Marsman and Gali (Phys. Rev. B 88, 075202). Each is under its method's name: the screened hybrid HSE06; DD-PBE0, an unscreened hybrid with a share of 1/ε∞ = 0.206 of exact exchange (with ε∞ from r²SCAN in our DFT code); the meta-GGA r²SCAN; or the GGA PBEsol. With less exact exchange a trapped carrier tends to spread further. The cell has 144 sites, on r²SCAN's lattice from our DFT code, with the Γ point alone, a cutoff of 400 eV and the PAW files Al_GW, Cl_GW, O and Zr_sv_GW. The starting structure and the spin came from an earlier search over sites, shapes and spins, in r²SCAN and HSE06 in our DFT code. HSE06 relaxed it at that spin, aiming at forces under 0.05 eV/Å. Each method was then made self-consistent at that one structure and spin, from HSE06's orbitals. The contact term includes VASP's perturbative term for the core's polarisation at O, which VASP finds with a GGA's potential in every method. It leaves out the frozen core's polarisation at Al, Cl and Zr. The calculation is scalar-relativistic, with no spin–orbit coupling, and so has no g shift and no orbital term. It has no vibrations either. Nuclear spins, moments and abundances are from EasySpin's table, after Stone (IAEA INDC(NDS)-0658 and 0650).", "lab_check": "For nuclei other than transition-metal guests' own, the method passed its check against 73 measured couplings of 45 centres: HSE06's median error in a coupling's size was 7%, with 65 within 30%. DD-PBE0's was 7%, r²SCAN's 10% and PBEsol's 19%. HSE06's median error in 16 measured quadrupole couplings' sizes was 8%, and 58 of 71 centres had the point group of their source's model. Signs weren't checked, and many of the measured values were read from abstracts or from others' tables. Another 8 measured centres have no finished calculation.", "known_error": "In tests in HSE06 on a few centres, the largest coupling of the atom with the most spin changed by up to 7% in a cell twice as large (5 centres, in SiC, AlN, Si₃N₄ and HfO₂), by up to 3% with a higher cutoff and finer grids (9 centres), and by under 1% when relaxed further (10). In the first two of those tests, weaker couplings changed by up to 11% and 6%. All of those were at the Γ point. For five more centres in smaller cells of InGaZnO₄, In₂O₃ and ZnO, three of them at a mean-value point, the higher cutoff and finer grids changed none by over 4%. In narrower gaps the spin reaches further, and the errors are larger: for Se⁺ in Si, in PBEsol, 512 sites on a mesh changed the nearest Si's coupling by about 20%, and a weaker one by over a factor of two. Each PAW file was tested on a few small radicals or free ions, against all-electron X2C in PySCF in the same functional, with the coupling's operator by our own code. Each isotope below has VASP's error in a for the worst test with s-like spin, and for the worst with pure p or d spin, whose a comes from polarisation alone, where there was such a test. Those errors are percentages of the all-electron HSE06 value, and a positive one lies on the side away from zero. With p or d spin, much of r²SCAN's and PBEsol's difference from HSE06 in a is this error in the core's treatment, so b and the atoms' spins compare the functionals more fairly. The field gradients weren't tested in that way. Quadrupole couplings of B, Zn, Ga, Ge and In may be somewhat off. Searching 61 defects again, with three times the random moves, found a lower state at 7 of their 183 stable charges (4%).", "definitions": "Couplings are for H = S·A·I, with the state's whole spin S, and include the sign of the isotope's magnetic moment. The isotropic part a is the contact term. The axial part b is half of the dipolar principal value of largest size, so an axial tensor has a + 2b along its axis and a − b across it. At g = 2, 28.0 MHz splits a line by 1 mT. Vzz is the electric field gradient's principal value of largest size, and η is |Vxx − Vyy|/|Vzz|. In the methods other than HSE06, b and Vzz are from the principal values whose axes lie nearest to HSE06's. An atom's spin is the net spin, in electrons, of all the space that is nearer to it than to any other atom, so a vacancy's is shared among its neighbours. The parts by angular momentum are those within its PAW sphere, which misses much of a diffuse orbital and can take in some of a neighbour's. Places are in Å from the defect's middle. They and the axes are in the Cartesian frame of the primitive cell below. A small v is a vacancy.", "notes": ["In the search this charge was never the lowest, at any Fermi level in the gap, so it would be seen only out of equilibrium, as after light or irradiation.", "A list of an atom's neighbours stops at twelve, so more can lie within its range of lengths.", "The quadrupole coupling of Al may be somewhat too small, through its PAW file.", "A small a of Zr is rough, and wasn't used in finding the point group. The couplings were calculated with VASP's fine grid doubled. "], "structure_in_HSE06": {"in_words": "One Al lies 0.65 Å from a 7-fold site of Zr, with 5 O at 1.81 to 2.04 Å and 1 Cl at 2.31 Å. One Cl lies 0.31 Å from a 3-fold site of O, with 1 Al at 2.31 Å, 2 Zr at 2.52 to 2.55 Å and 9 O at 2.63 to 3.05 Å. Those two atoms are 2.31 Å apart.", "atoms_as_element_x_y_z_spin": ["Al 0.54 0.88 -0.52 0.00", "Cl -0.54 -0.88 0.52 0.05", "O 1.58 2.08 -1.38 0.00", "O -1.13 1.68 -0.50 0.00", "O -0.20 -0.03 -2.07 0.00", "O 1.21 1.67 1.15 0.05", "O 1.97 -0.52 -0.93 0.01", "Zr -0.01 -1.86 2.78 -0.01", "Zr -2.66 -2.29 0.34 0.00", "O 1.73 -0.83 1.86 0.79", "O -1.72 -2.86 2.22 0.00", "O -1.20 -0.32 3.34 0.00"]}, "spin_on_all_atoms_by_element": {"HSE06": {"Al": 0.0, "Cl": 0.05, "O": 0.98, "Zr": -0.03}, "DD-PBE0": {"Al": 0.0, "Cl": 0.06, "O": 0.98, "Zr": -0.03}, "r²SCAN": {"Al": 0.0, "Cl": 0.06, "O": 0.98, "Zr": -0.03}, "PBEsol": {"Al": 0.0, "Cl": 0.07, "O": 0.96, "Zr": -0.03}}, "isotopes": {"³⁵Cl": {"I": "3/2", "γ/2π_MHz/T": 4.177, "Q_barn": -0.0817, "natural_abundance_percent": 75.78, "tests_on_radicals": {"with s-like spin": {"all_electron_a_in_HSE06_MHz": 75.1, "VASP's_error_percent": {"HSE06": 2, "r²SCAN": -10, "PBEsol": 9}}, "with pure p spin": {"all_electron_a_in_HSE06_MHz": -17.0, "VASP's_error_percent": {"HSE06": -28, "r²SCAN": 82, "PBEsol": -97}}, "VASP's_error_in_b_in_HSE06_percent": 0}}, "²⁷Al": {"I": "5/2", "γ/2π_MHz/T": 11.103, "Q_barn": 0.1466, "natural_abundance_percent": 100.0, "tests_on_radicals": {"with s-like spin": {"all_electron_a_in_HSE06_MHz": 640, "VASP's_error_percent": {"HSE06": -1, "r²SCAN": -5, "PBEsol": 0}}, "with pure p spin": {"all_electron_a_in_HSE06_MHz": -118, "VASP's_error_percent": {"HSE06": 4, "r²SCAN": 11, "PBEsol": -4}}, "VASP's_error_in_b_in_HSE06_percent": 0}}, "¹⁷O": {"I": "5/2", "γ/2π_MHz/T": -5.774, "Q_barn": -0.0256, "natural_abundance_percent": 0.038, "tests_on_radicals": {"with s-like spin": {"all_electron_a_in_HSE06_MHz": -275, "VASP's_error_percent": {"HSE06": 3, "r²SCAN": 15, "PBEsol": 6}}, "with pure p spin": {"all_electron_a_in_HSE06_MHz": -58.8, "VASP's_error_percent": {"HSE06": 5, "r²SCAN": 69, "PBEsol": 19}}, "VASP's_error_in_b_in_HSE06_percent": 2}}, "⁹¹Zr": {"I": "5/2", "γ/2π_MHz/T": -3.975, "Q_barn": -0.176, "natural_abundance_percent": 11.22, "tests_on_radicals": {"with pure d spin": {"all_electron_a_in_HSE06_MHz": 241, "VASP's_error_percent": {"HSE06": 16, "r²SCAN": 58}}, "with s-like spin": {"all_electron_a_in_HSE06_MHz": -255, "VASP's_error_percent": {"HSE06": -12, "r²SCAN": -9, "PBEsol": -10}}, "VASP's_error_in_b_in_HSE06_percent": 0}}}, "about_the_shells": "No symmetry was imposed on the runs. The approximate point group has those of the crystal's operations that keep the nearby atoms within 0.07 Å (0.2 Å in a flexible network, if its bonds match), and the main spins and their couplings within 15%, in HSE06 or on a mesh if one was run. Spins and tensors are averaged over it, since the supercell and its k-point often have less symmetry than the defect. Where they split like nuclei by more than that, the group found is too low. A shell is the nuclei of one element that lie about as far from the defect's middle and whose principal values match within about 5% of the largest, by symmetry or by chance. Its values are their mean, and its place, neighbours and axis are those of one of them. Only the defect's own atoms, those with the most spin and the most strongly coupled are given, and none that lies nearly as close to the defect's image in the next cell. The values are for one frozen structure, whose spin can be gathered on fewer atoms than ESR finds. A real centre that hops or tunnels between like distortions shows their average, and one on another of the host's sites may differ.", "approximate_point_group": "C1", "shells": [{"nucleus": "³⁵Cl", "count": 1, "role": "the defect's own", "place_Å": "-0.54 -0.88 0.52", "from_the_nearest_atom_with_the_most_spin_Å": 2.63, "neighbours": "1 Al at 2.31 Å, 2 Zr at 2.52 to 2.55 Å and 1 O at 2.63 Å", "spin_on_each_atom": {"HSE06": 0.053, "DD-PBE0": 0.055, "r²SCAN": 0.058, "PBEsol": 0.068}, "spin_in_its_sphere_in_HSE06": {"s": 0.002, "p": 0.045, "d": 0.001}, "isotropic_a_MHz": {"HSE06": 11.7, "DD-PBE0": 10.6, "r²SCAN": 11.5, "PBEsol": 6.6}, "axial_b_MHz": {"HSE06": 11.2, "DD-PBE0": 11.6, "r²SCAN": 11.9, "PBEsol": 13.7}, "principal_values_in_HSE06_MHz": [34.0, 0.55, 0.46], "axis_of_b_in_HSE06": "0.83 -0.09 0.55", "quadrupole_coupling_eQVzz/h_MHz": {"HSE06": 18.6, "DD-PBE0": 18.6, "r²SCAN": 17.3, "PBEsol": 18.7}, "η_in_HSE06": 0.5}, {"nucleus": "²⁷Al", "count": 1, "role": "the defect's own", "place_Å": "0.54 0.88 -0.52", "from_the_nearest_atom_with_the_most_spin_Å": 3.16, "neighbours": "5 O at 1.81 to 2.04 Å and 1 Cl at 2.31 Å", "spin_on_each_atom": {"HSE06": -0.001, "DD-PBE0": -0.001, "r²SCAN": -0.001, "PBEsol": -0.001}, "isotropic_a_MHz": {"HSE06": 0.97, "DD-PBE0": 1.02, "r²SCAN": 0.8, "PBEsol": 0.73}, "axial_b_MHz": {"HSE06": 0.59, "DD-PBE0": 0.58, "r²SCAN": 0.52, "PBEsol": 0.36}, "principal_values_in_HSE06_MHz": [2.16, 0.47, 0.28], "axis_of_b_in_HSE06": "0.32 -0.60 0.73", "quadrupole_coupling_eQVzz/h_MHz": {"HSE06": -4.15, "DD-PBE0": -4.15, "r²SCAN": -4.01, "PBEsol": -4.07}, "η_in_HSE06": 0.82}, {"nucleus": "¹⁷O", "count": 1, "role": "the one with the most spin in HSE06", "place_Å": "1.73 -0.83 1.86", "neighbours": "3 Zr at 2.17 to 2.24 Å", "spin_on_each_atom": {"HSE06": 0.793, "DD-PBE0": 0.768, "r²SCAN": 0.702, "PBEsol": 0.544}, "spin_in_its_sphere_in_HSE06": {"s": 0.012, "p": 0.654}, "isotropic_a_MHz": {"HSE06": -50.8, "DD-PBE0": -46.0, "r²SCAN": -89.4, "PBEsol": -23.9}, "core's_part_of_a_in_HSE06_MHz": 104, "axial_b_MHz": {"HSE06": -121, "DD-PBE0": -118, "r²SCAN": -109, "PBEsol": -82.5}, "principal_values_in_HSE06_MHz": [-294, 71.2, 70.1], "axis_of_b_in_HSE06": "0.56 -0.48 0.68", "quadrupole_coupling_eQVzz/h_MHz": {"HSE06": -13.0, "DD-PBE0": -12.5, "r²SCAN": -11.1, "PBEsol": -7.51}, "η_in_HSE06": 0.01}, {"nucleus": "¹⁷O", "count": 1, "place_Å": "3.43 -2.83 2.24", "from_the_nearest_atom_with_the_most_spin_Å": 2.65, "neighbours": "3 Zr at 2.06 to 2.17 Å", "spin_on_each_atom": {"HSE06": 0.064, "DD-PBE0": 0.071, "r²SCAN": 0.085, "PBEsol": 0.102}, "spin_in_its_sphere_in_HSE06": {"s": 0.002, "p": 0.057}, "isotropic_a_MHz": {"HSE06": -9.68, "DD-PBE0": -9.18, "r²SCAN": -13.5, "PBEsol": -6.83}, "core's_part_of_a_in_HSE06_MHz": 9.34, "axial_b_MHz": {"HSE06": -11.1, "DD-PBE0": -12.1, "r²SCAN": -14.1, "PBEsol": -15.7}, "principal_values_in_HSE06_MHz": [-32.0, 1.59, 1.33], "axis_of_b_in_HSE06": "-0.67 0.74 0.03", "quadrupole_coupling_eQVzz/h_MHz": {"HSE06": -0.65, "DD-PBE0": -0.74, "r²SCAN": -0.96, "PBEsol": -1.22}, "η_in_HSE06": 0.97}, {"nucleus": "¹⁷O", "count": 1, "place_Å": "1.21 1.67 1.15", "from_the_nearest_atom_with_the_most_spin_Å": 2.65, "neighbours": "1 Al at 1.97 Å and 3 Zr at 2.18 to 2.60 Å", "spin_on_each_atom": {"HSE06": 0.046, "DD-PBE0": 0.051, "r²SCAN": 0.061, "PBEsol": 0.067}, "spin_in_its_sphere_in_HSE06": {"s": 0.002, "p": 0.042}, "isotropic_a_MHz": {"HSE06": -9.34, "DD-PBE0": -8.97, "r²SCAN": -12.0, "PBEsol": -6.82}, "core's_part_of_a_in_HSE06_MHz": 6.8, "axial_b_MHz": {"HSE06": -8.26, "DD-PBE0": -8.9, "r²SCAN": -10.2, "PBEsol": -10.5}, "principal_values_in_HSE06_MHz": [-25.9, -1.1, -1.06], "axis_of_b_in_HSE06": "-0.21 0.92 -0.33", "quadrupole_coupling_eQVzz/h_MHz": {"HSE06": 1.5, "DD-PBE0": 1.51, "r²SCAN": 1.48, "PBEsol": 1.51}, "η_in_HSE06": 0.99}, {"nucleus": "¹⁷O", "count": 1, "place_Å": "1.13 -0.73 4.29", "from_the_nearest_atom_with_the_most_spin_Å": 2.51, "neighbours": "4 Zr at 2.14 to 2.41 Å", "spin_on_each_atom": {"HSE06": 0.025, "DD-PBE0": 0.027, "r²SCAN": 0.032, "PBEsol": 0.036}, "spin_in_its_sphere_in_HSE06": {"s": 0.001, "p": 0.023}, "isotropic_a_MHz": {"HSE06": -6.71, "DD-PBE0": -6.47, "r²SCAN": -7.8, "PBEsol": -5.04}, "core's_part_of_a_in_HSE06_MHz": 3.77, "axial_b_MHz": {"HSE06": -4.9, "DD-PBE0": -5.15, "r²SCAN": -5.88, "PBEsol": -6.04}, "principal_values_in_HSE06_MHz": [-16.5, -1.84, -1.78], "axis_of_b_in_HSE06": "-0.44 0.27 0.86", "quadrupole_coupling_eQVzz/h_MHz": {"HSE06": -1.0, "DD-PBE0": -1.0, "r²SCAN": -1.0, "PBEsol": -0.96}, "η_in_HSE06": 0.86}, {"nucleus": "⁹¹Zr", "count": 1, "place_Å": "2.29 0.93 2.99", "from_the_nearest_atom_with_the_most_spin_Å": 2.17, "neighbours": "7 O at 2.01 to 2.41 Å", "spin_on_each_atom": {"HSE06": -0.013, "DD-PBE0": -0.013, "r²SCAN": -0.013, "PBEsol": -0.01}, "spin_in_its_sphere_in_HSE06": {"s": -0.003, "p": -0.001, "d": -0.009}, "isotropic_a_MHz": {"HSE06": 11.7, "DD-PBE0": 11.0, "r²SCAN": 10.9, "PBEsol": 9.37}, "axial_b_MHz": {"HSE06": -0.44, "DD-PBE0": -0.41, "r²SCAN": -0.32, "PBEsol": -0.01}, "principal_values_in_HSE06_MHz": [12.5, 11.8, 10.8], "axis_of_b_in_HSE06": "0.84 0.17 -0.51", "quadrupole_coupling_eQVzz/h_MHz": {"HSE06": -31.5, "DD-PBE0": -31.6, "r²SCAN": -31.7, "PBEsol": -32.2}, "η_in_HSE06": 0.36}, {"nucleus": "¹⁷O", "count": 1, "place_Å": "3.96 -0.23 3.31", "from_the_nearest_atom_with_the_most_spin_Å": 2.73, "neighbours": "3 Zr at 2.06 to 2.15 Å", "spin_on_each_atom": {"HSE06": 0.019, "DD-PBE0": 0.02, "r²SCAN": 0.024, "PBEsol": 0.029}, "spin_in_its_sphere_in_HSE06": {"s": 0.001, "p": 0.017}, "isotropic_a_MHz": {"HSE06": -2.88, "DD-PBE0": -2.55, "r²SCAN": -3.45, "PBEsol": -1.31}, "core's_part_of_a_in_HSE06_MHz": 2.83, "axial_b_MHz": {"HSE06": -3.71, "DD-PBE0": -3.88, "r²SCAN": -4.52, "PBEsol": -4.92}, "principal_values_in_HSE06_MHz": [-10.3, 0.9, 0.77], "axis_of_b_in_HSE06": "0.85 0.33 0.41", "quadrupole_coupling_eQVzz/h_MHz": {"HSE06": -0.57, "DD-PBE0": -0.53, "r²SCAN": -0.4, "PBEsol": -0.34}, "η_in_HSE06": 0.82}], "agreement_between_methods": {"about": "Each is against HSE06. The overlap is 1 − Σ|s − s′|/Σ(|s| + |s′|) over all atoms, and is 1 where their spins are the same. The counts and the mean are over the shells above that have a principal value of 5 MHz or more in HSE06, and the mean is of the changes' sizes, in the principal value whose axis lies nearest to that of HSE06's largest. DD-PBE0 has nearly HSE06's share of exact exchange in this host, so their agreement is little test.", "DD-PBE0": {"overlap_of_the_atoms'_spins": 0.98, "shells_with_the_same_sign_of_a": "7 of 7", "same_strongest_shell": true, "mean_change_in_the_largest_principal_value_percent": 3}, "r²SCAN": {"overlap_of_the_atoms'_spins": 0.91, "shells_with_the_same_sign_of_a": "7 of 7", "same_strongest_shell": true, "mean_change_in_the_largest_principal_value_percent": 16}, "PBEsol": {"overlap_of_the_atoms'_spins": 0.77, "shells_with_the_same_sign_of_a": "7 of 7", "same_strongest_shell": true, "mean_change_in_the_largest_principal_value_percent": 15}}, "host_crystal": {"space_group": "P2_1/c", "primitive_cell_Å": ["5.1534 0.0000 -0.0098", "0.0000 5.2249 0.0000", "-0.8617 0.0000 5.2606"], "supercell_matrix": [[-1, -2, -1], [1, -2, 1], [-2, 1, 1]], "nearest_image_Å": 12.5}, "run_times": ["a rough start in PBEsol or PBEsol+U, an HSE06 relaxation, and the couplings in HSE06 and then in the three other methods, in VASP (144 atoms): 7,506 s on 16 vCPUs (AMD EPYC)."]}